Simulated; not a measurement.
{"formula": "DyMnO3", "space_group": "Pnma", "property": "electric field gradients and quadrupole couplings", "method": {"name": "r²SCAN+U (U = 1.7 eV on Mn)", "program": "our DFT code", "known_error": "In our tests on 74 crystals, none a known magnet or with a U, 83 quadrupole couplings lay typically 10% from the measured ones, but small ones can be far off, and in four salts with nearly degenerate d orbitals Fe's Mössbauer splittings were mostly 1.6 to 3 times too large."}, "notes": ["The gradients are for atoms at rest. Vzz is the tensor's principal value of largest size. A coupling is the size of eQVzz/h, for the isotope's tabulated quadrupole moment Q (Stone, IAEA, INDC(NDS)-0833, 2021). A site's number counts its element's sites in the structure's order.", "The gradients are those of the magnetic state, whose order, uneven filling of the orbitals or slight distortion can give a site a gradient or an asymmetry that the structure's symmetry forbids. Where it makes a site's atoms differ, the largest is given. An NQR line leaves out the hyperfine field of that order, which would split it.", "Any hyperfine field from the 4f moments of Dy is left out.", "The remaining notes are on the crystal's structure and ground state.", "Dy is calculated as trivalent, with its 4f electrons held in the core, so their moment and levels are left out. Its PAW file is pslibrary's, regenerated with an added f projector that was set by agreement with VASP.", "In our tests on oxides, the gap in r²SCAN with a U missed measured ones by 0.5 eV on average, and was about as often too wide as too narrow.", "r²SCAN+U can choose the wrong magnetic order, or give one to a crystal that really has none."], "caution": "The crystal's structure or ground state is in some doubt; see the notes after the results.", "values": {"sites": {"Dy": {"Vzz_1e21_V_per_m2": null}, "Mn": {"Vzz_1e21_V_per_m2": -0.98, "asymmetry": 0.5, "Vzz_axis": "at 55° to its shortest bond (to O)", "isotope": "55Mn", "quadrupole_coupling_size_MHz": 7.83, "highest_NQR_line_MHz": 2.25}, "O1": {"Vzz_1e21_V_per_m2": 5.54, "asymmetry": 0.38, "isotope": "17O", "quadrupole_coupling_size_MHz": 3.43, "highest_NQR_line_MHz": 1.0}, "O2": {"Vzz_1e21_V_per_m2": 5.52, "asymmetry": 0.43, "isotope": "17O", "quadrupole_coupling_size_MHz": 3.41, "highest_NQR_line_MHz": 0.991}}}, "structure": {"cell": {"a": 5.83, "b": 7.379, "c": 5.264}, "sites": [["Dy", "4c", 0.0841, 0.25, 0.4814], ["Mn", "4a", 0, 0, 0], ["O", "4c", 0.4609, 0.25, 0.6152], ["O", "8d", 0.1733, 0.5546, 0.7014]], "relaxed_in": "r²SCAN+U (U = 1.7 eV on Mn)", "starting_structure": "a measured one from the Crystallography Open Database"}, "ground_state": {"method": "r²SCAN+U", "program": "our DFT code", "energy_above_hull_meV_per_atom": 0, "magnetic_order_without_4f_moments": "ferromagnetic"}, "notes_on_the_results": {"notes": ["In 10²¹ V/m², Vzz comes out as −13.7 (asymmetry 0.01) at Dy. That isn't given as a value, since the 4f electrons are frozen as a round shell, which leaves out their own gradient.", "By Löwdin's projections, Mn's d orbitals hold 5.06 electrons, and dxy + dx²−y² − (dxz + dyz)/2 − dz² is −0.09, with z along the axis of Vzz. These counts move charge from anions to cations, so they compare only between sites with like neighbours, and to about 0.03 electron. A positive imbalance makes Vzz more positive, but uneven p orbitals, which aren't counted, often outweigh it.", "The remaining notes are on the crystal's structure and ground state.", "The gap depends on the magnetic order: on the k-points of the final runs in r²SCAN+U, an order with opposed spins at +4.0 meV per Mn has a gap about 0.9 eV wider than the given order's.", "The electrons with a U may settle in several states, and this is the lowest that a search found in this cell."]}, "run_times": {"this_property": ["Our DFT code, r²SCAN+U single point with electric field gradients (20 atoms, 192 k-points, spin-polarised): 22 s on 16 vCPUs (AMD EPYC).", "Our DFT code, r²SCAN+U single point (20 atoms, 192 k-points, spin-polarised): 32 s on 16 vCPUs (AMD EPYC).", "Together these used 14 vCPU-minutes."]}}